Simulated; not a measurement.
{"formula": "TaNb5Ru2", "space_group": "I4/mmm", "property": "orbital make-up of the electronic states", "method": {"name": "r²SCAN, with Löwdin's projections of the states", "program": "our DFT code", "known_error": "In our tests on 61 crystals, our DFT code and VASP agreed within 0.05 eV on a centre and 1 point on a share nine times in ten, but another choice of orbitals often changes a share by 10 to 60% of itself, and typically moves a centre by 0.1 eV, or by 0.3 for an early metal's d and 0.7 for a metal's p."}, "notes": ["Our DFT code projects the states on free atoms' orbitals, made orthogonal by Löwdin's method, and our own script averages over energy, so counts and shares are approximate.", "A shell's centre is the mean energy of the middle 80% of its filled states, over all its element's atoms, and its marks are the means around their 10% and 90% points. Its count includes its share of the bonds, so a formally empty shell has one too.", "Energies are from the Fermi level, and states are counted down to −12 eV, or −17 for Ta 5d and Nb 4d. A shell may have gaps between its marks, so its centre is a mean and needn't be a level. Weight in a distant band can pull a mark far out, and the centre too.", "Densities of states are of both spins, and are converged to about 5%, except beside narrow peaks and in dips. Those at the Fermi level are averaged over about 0.1 eV, so beside a steep edge they take in its tail.", "The rest of the states lies in shells that aren't named, such as most elements' outer s, or in no orbital, as between the atoms. Most metals' empty p shells aren't projected on, so their neighbours' counts and shares take in part of that weight.", "These states are calculated without spin–orbit coupling, which would split Ta 5d."], "structure": {"cell": {"a": 6.447, "c": 6.436}, "sites": [["Ta", "2a", 0, 0, 0], ["Nb", "2b", 0, 0, 0.5], ["Nb", "8f", 0.25, 0.25, 0.25], ["Ru", "4c", 0, 0.5, 0]], "relaxed_in": "r²SCAN", "starting_structure": "a calculated one from the Alexandria database"}, "values": {"filled_shells": {"Ta 5d": {"electrons_per_atom": 4.0, "centre_eV": -2.02, "lower_mark_eV": -4.1, "upper_mark_eV": -0.5}, "Nb 4d": {"electrons_per_atom": 4.2, "centre_eV": -2.33, "lower_mark_eV": -4.3, "upper_mark_eV": -0.6}, "Ru 4d": {"electrons_per_atom": 7.2, "centre_eV": -2.95, "lower_mark_eV": -4.3, "upper_mark_eV": -1.3}}, "states_at_the_fermi_level_per_eV_per_atom": 0.46, "mean_states_per_eV_per_atom_in_ranges_from_the_fermi_level": {"−1.5 to 0 eV": 0.95, "−0.3 to 0 eV": 0.51, "0 to 0.3 eV": 0.51, "0 to 1.5 eV": 0.96}, "shares_at_the_fermi_level_percent": {"Nb 4d": 53, "Ru 4d": 19, "Ta 5d": 13, "the rest": 15}, "states_at_the_fermi_level_per_eV_per_atom_of_its_element": {"Ta 5d": 0.49, "Nb 4d": 0.39, "Ru 4d": 0.35}}, "ground_state": {"method": "r²SCAN", "program": "our DFT code", "energy_above_hull_meV_per_atom": 28, "magnetic_order": "none"}, "notes_on_the_results": {"notes": ["Within 1.5 eV of the Fermi level the density of states, per eV and atom and averaged over about 0.1 eV, is highest (1.53) at +1.30 eV. Within 1.5 eV of the Fermi level it is lowest (0.46) at the Fermi level."]}, "run_times": {"this_property": ["Our DFT code, r²SCAN single point with density of states (8 atoms, 8×8×8 k-mesh, 15×15×15 k-mesh for the density of states): 16 s on 16 vCPUs (AMD EPYC)."]}}